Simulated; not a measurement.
{"formula": "BaAg2In2", "space_group": "I4/mmm", "property": "plasma frequency and Fermi velocity", "method": {"name": "r²SCAN", "program": "The DFT code and BoltzTraP2 26.3.1", "known_error": "In our tests on 28 metals, its plasma frequencies missed the measured ones by 13% in the median and were mostly too high, most of all in the magnets Fe and FeSn, at 1.7 and 2.6 times the measured."}, "notes": ["BoltzTraP2 interpolated the bands from 338 irreducible k-points. The sums over the Fermi surface are at 300 K, without spin–orbit coupling. The plasma frequency is Drude's, unscreened. All electrons are taken to have one mean free path λ, which isn't calculated. Correlations that make electrons heavier are left out."], "caution": "The crystal's structure or ground state is in some doubt; see the notes after the results.", "values": {"plasma_frequency_eV": 5.25, "rms_fermi_velocity_1e5_m_per_s": 7.07, "resistivity_times_mean_free_path_1e-16_ohm_m2": 13.6, "lowest_plasma_frequency_eV": 3.75, "highest_plasma_frequency_eV": 5.86, "resistivity_times_mean_free_path_along_best_axis_1e-16_ohm_m2": 10.9, "resistivity_times_mean_free_path_along_worst_axis_1e-16_ohm_m2": 26.9}, "structure": {"cell": {"a": 4.723, "c": 12.114}, "sites": [["Ba", "2a", 0, 0, 0], ["Ag", "4e", 0, 0, 0.3833], ["In", "4d", 0, 0.5, 0.25]], "relaxed_in": "r²SCAN", "starting_structure": "a calculated one from the Open Quantum Materials Database"}, "ground_state": {"method": "r²SCAN", "program": "dft", "energy_above_hull_meV_per_atom": 53, "magnetic_order": "none"}, "notes_on_the_results": {"notes": ["The plasma frequency is 5.86 eV in the ab plane and 3.75 along c, with a root mean square of 5.25. On their own k-mesh, these sums have 0.57 states per eV and atom at the Fermi level.", "The resistivity times λ is 10.9 × 10⁻¹⁶ Ω m² in the ab plane and 26.9 along c, with a harmonic mean of 13.6.", "The remaining notes are on the crystal's structure and ground state.", "Another structure of this formula, one built by analogy with a form of BaAu₂In₂, in space group Pnma, lies 23 meV per atom below the crystal."]}, "run_times": {"this_property": ["r²SCAN single point with band energies, 2 runs (5 atoms, 400 k-points): 11 s (bands at 65 k-points) and 15 s (bands at 153 k-points) on 4 vCPUs (AMD EPYC).", "r²SCAN single point with band energies, 3 runs (5 atoms, 400 k-points): from 7 s (bands at 320 k-points) to 13 s (bands at 338 k-points) on 16 vCPUs, summing to 28 s.", "BoltzTraP2, band interpolation and Boltzmann transport, 3 runs (5 atoms, 4 bands): from 9 s (153 irreducible k-points) to 12 s (338 irreducible k-points) on 4 vCPUs (AMD EPYC), summing to 31 s.", "Together these used 11 vCPU-minutes."]}}